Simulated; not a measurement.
{"formula": "Y3NS2", "space_group": "Immm", "property": "Bader charges", "method": {"name": "r²SCAN, with Bader's analysis of the density", "program": "our DFT code", "known_error": "In our tests on over 100 crystals, our DFT code's and VASP's mean charges of an element differed by 0.01 e in the median, and by about 0.3 e at most, in perchlorates, where our DFT code's match a calculation with all the electrons."}, "notes": ["Sites are numbered by element in the order of the structure's list, and are given only where an element's atoms differ by 0.05 e or more.", "A Bader charge is not an oxidation state: in a salt it's usually smaller, and in an alloy it also counts how the atoms share the space.", "Our own script averages the atoms' charges, and gives any maximum of the density on a bond between two like atoms of a non-metal or metalloid to those atoms.", "Electrons between the atoms, as in an electride, count as an atom's unless the density has a maximum there."], "values": {"mean_charges_e": {"Y": 1.77, "N": -2.06, "S": -1.62}, "charges_of_unlike_sites_e": {"Y1": 1.7, "Y2": 1.81}, "mean_basin_volumes_Å3": {"Y": 14.7, "N": 18.3, "S": 25.6}}, "structure": {"cell": {"a": 3.658, "b": 5.365, "c": 11.578}, "sites": [["Y", "2a", 0, 0, 0], ["Y", "4i", 0, 0, 0.3604], ["N", "2d", 0.5, 0, 0.5], ["S", "4j", 0.5, 0, 0.1751]], "relaxed_in": "r²SCAN", "starting_structure": "a calculated one from the Alexandria database"}, "ground_state": {"method": "r²SCAN", "program": "our DFT code", "energy_above_hull_meV_per_atom": 67, "magnetic_order": "none"}, "run_times": {"this_property": ["Our DFT code, r²SCAN single point with Bader charges (6 atoms, 960 k-points): 25 s on 4 vCPUs (Intel Xeon)."]}}